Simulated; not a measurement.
{"formula": "WFe5", "space_group": "F-43m", "property": "Bader charges", "method": {"name": "r²SCAN, with Bader's analysis of the density", "program": "our DFT code", "known_error": "In our tests on over 100 crystals, our DFT code's and VASP's mean charges of an element differed by 0.01 e in the median, and by about 0.3 e at most, in perchlorates, where our DFT code's match a calculation with all the electrons."}, "notes": ["Sites are numbered by element in the order of the structure's list, and are given only where an element's atoms differ by 0.05 e or more.", "A Bader charge is not an oxidation state: in a salt it's usually smaller, and in an alloy it also counts how the atoms share the space.", "Our own script averages the atoms' charges, and gives any maximum of the density on a bond between two like atoms of a non-metal or metalloid to those atoms.", "Electrons between the atoms, as in an electride, count as an atom's unless the density has a maximum there.", "The values leave out spin–orbit coupling.", "The remaining notes are on the crystal's structure and ground state.", "r²SCAN puts the magnetic metals Cr, Fe and Co too low in energy beside many of their compounds, so one that has been made can seem unstable, most of all where that element is among its competing phases.", "The magnetic orders were compared without spin–orbit coupling, which is strong on W, and can change which is lowest.", "r²SCAN can give a metal moments that are too large, or that the real one lacks, and can choose the wrong order."], "caution": "The crystal's structure or ground state is in some doubt; see the notes after the results.", "values": {"mean_charges_e": {"W": 0.31, "Fe": -0.06}, "charges_of_unlike_sites_e": {"Fe1": 0.3, "Fe2": -0.15}, "mean_basin_volumes_Å3": {"W": 16.7, "Fe": 11.5}}, "structure": {"cell": {"a": 6.675}, "sites": [["W", "4a", 0, 0, 0], ["Fe", "4c", 0.25, 0.25, 0.25], ["Fe", "16e", 0.6249, 0.6249, 0.6249]], "relaxed_in": "r²SCAN", "starting_structure": "a calculated one from the Alexandria database"}, "ground_state": {"method": "r²SCAN", "program": "our DFT code", "energy_above_hull_meV_per_atom": 171, "magnetic_order": "ferrimagnetic"}, "notes_on_the_results": {"notes": ["The remaining notes are on the crystal's structure and ground state.", "Another structure of this formula, one from Alexandria in space group P4/mmm, lies 98 meV per atom below the crystal."]}, "run_times": {"this_property": ["Our DFT code, r²SCAN single point with Bader charges (6 atoms, 11×11×11 k-mesh, spin-polarised): 96 s on 4 vCPUs (Intel Xeon)."]}}